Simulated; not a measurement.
{"fragment": "Al(CH3CH(CH2)CH3)F", "formula": "AlC4H9F", "abbreviations": {"CH3CH(CH2)CH3": "isobutyl, C4H9"}, "face": "RuAl(100)", "about": "Part of a network of reactions for the thermal atomic layer deposition of RuAl on itself. The slab was cut from the crystal at rev-vdW-DF2's lattice (a = 2.993 Å), and is 8.8 Å thick, with its lowest 57% of atoms held and Al outermost. In rev-vdW-DF2 it had the lowest surface energy of 8 endings of 5 low-index faces that aren't polar, each in its smallest cell, at chemical potentials midway between those of the film's equilibria with its two neighbouring solids. In rev-vdW-DF2's tests of this slab with Cl, CO and an adatom, a finer k-mesh than the energies' moved an energy of adsorption by up to 0.02 eV (0.9%), a wider cell (where the site was the same) by 0.02 eV (0.9%), and more held layers by 0.02 eV (1.2%), where the percentages are of those energies' mean size.", "method": "Plane-wave PAW DFT. rev-vdW-DF2 made the structures and vibrations, from starts that learned potentials proposed, and r²SCAN+rVV10, optB88-vdW and RPBE are single points on those structures. optB88-vdW is close kin to rev-vdW-DF2, so their agreement shows little, and RPBE has no dispersion, so it binds large fragments too weakly. A star marks what is adsorbed. Each fragment is alone in its cell on a clean face, where a film that grows is crowded and rough. Energies are electronic, with no zero-point energy unless they say so. The slab is Al48Ru36, with its lowest 48 atoms held, in a cell of 1.07 nm² by 27.5 Å, with a dipole correction. Its k-mesh is 2×2 shifted for structures and 3×3 for energies, which are extrapolated from a Gaussian smearing of 0.2 eV. Each energy had a search for lower electronic states. rev-vdW-DF2's also tested for a magnet, and the other methods have spin only where it found one. Free molecules and solids were relaxed in rev-vdW-DF2 too, in cells and meshes of their own, and each method has one cutoff for them and the slab. Atoms count as bonded within 1.22 times the sum of their covalent radii plus 0.1 Å, and hollows of different stacking aren't told apart. Wavenumbers are with the slab held still, so by the reduced mass the stretch of a bond to one of its atoms is too low, by up to about half where that atom is much the lighter.", "search": "The learned potential PET-MAD relaxed 112 starts, which were made by docking it at random sites. It then tried 96 changes to the lowest. Another learned potential relaxed 144 more starts. DFT relaxed 5 of the proposed structures.", "known_errors": ["Against 9 binding energies of H, O and small molecules on Ru, Rh and Ir, derived from measurements, the mean absolute error was 0.33 eV (29% of the mean size) in rev-vdW-DF2, 0.49 (43%) in r²SCAN+rVV10, 0.33 (29%) in optB88-vdW and 0.29 (25%) in RPBE. In rev-vdW-DF2, all of them were too strong. RPBE's error is mostly that of NH₃ and two alkanes, which it binds too weakly or not at all. In rev-vdW-DF2, 7 differences between them of over 0.2 eV (0.61 on average) were 25% off, and 100% had the right sign. So rev-vdW-DF2 missed our pass mark (0.2 eV and 25%, with differences under 50% off and 85% right in sign). Trends between faces are barely tested. No measured case had a halogen, a precursor or a large ligand, or was on Mo or a compound.", "In all 26 whole reactions that were checked against tabulated enthalpies (of metal halides, carbonyls and RuO₄), all four methods put the way from the gaseous precursor to the film too far uphill, by a mean 1.6 to 1.9 eV a molecule (47% to 57% of the mean size). Their spread doesn't show this error, and how it's shared among the steps is unknown.", "A random 75 early fragments were searched again, about three times as hard and from another seed. In rev-vdW-DF2 that found a state over 0.1 eV lower (3% of a mean formation energy) in 6 of them, by at most 0.8 eV. The larger ones among them had had about 50 to 65 starts on PET-MAD, where later ones have 112."], "first_starts_that_became_something_else_on_PET-MAD": {"AlF* + CH3CH(CH2)CH3*": 1}, "formation_energy_eV": {"reaction": "Al(solid) + 4 CH4(g) + HF(g) → Al(CH3CH(CH2)CH3)F* + 4 H2(g)", "rev-vdW-DF2": 0.17, "r²SCAN+rVV10": 0.39, "optB88-vdW": -0.12, "RPBE": 1.52, "range": "1.64 eV, 298% of their mean size (0.51 eV without RPBE)", "signs": "differ"}, "in_rev-vdW-DF2": {"bonded": "Al to 4 Al and 1 Ru; F to 1 Al", "bonds_to_the_slab_Å": {"Al1–Ru(s)": [2.43], "Al1–Al(s)": [2.67, 2.84, 2.85, 2.98], "F15–Al(s)": [1.91]}, "own_bonds_Å": {"Al1–C2": 1.98, "C2–C5": 1.54, "C5–C7": 1.53, "C5–C11": 1.53, "Al1–F15": 1.84}, "bader_charge_e": 0.23, "bader_charges_e": {"Al1": 1.97, "C2": -0.68, "C5": 0.08, "C7": 0.02, "C11": 0.03, "F15": -0.97}, "work_function_eV": {"clean": 3.36, "with_it": 3.36}, "d_band_centre_of_the_bonded_atoms_when_clean_eV": -1.24, "largest_move_of_a_slab_atom_Å": 0.56, "poses_and_their_eV_above_it_on_the_structures_mesh": [["Al to 4 Al and 1 Ru; F to 1 Al", 0.0], ["Al to 4 Al and 1 Ru; F to 1 Al", 0.02]], "structure_Å": "Al1 0.00 0.00 1.72; C2 0.01 0.97 3.45; H3 -0.33 0.32 4.28; H4 1.08 1.18 3.66; C5 -0.80 2.28 3.42; H6 -0.66 2.77 2.42; C7 -2.29 2.01 3.58; H8 -2.88 2.93 3.49; H9 -2.50 1.57 4.57; H10 -2.66 1.30 2.82; C11 -0.31 3.29 4.46; H12 -0.41 2.88 5.47; H13 -0.88 4.23 4.40; H14 0.76 3.53 4.30; F15 0.36 -1.77 2.04; Ru(s) -0.03 0.15 -0.70; Al(s) -2.29 -0.30 0.06; Al(s) -0.48 2.41 0.04; Al(s) 2.23 0.62 0.05; Al(s) 0.42 -2.13 0.17"}, "run_times": ["a search for a fragment's poses with the learned potential PET-MAD (99 atoms): 773 s on 16 vCPUs (AMD EPYC).", "relaxations with a learned potential, and not DFT (99 atoms): 22 s on one shared H100.", "rev-vdW-DF2 relaxation of a slab, 6 runs (84 to 99 atoms): 28 to 690 s each on 16 vCPUs (AMD EPYC, Intel Xeon).", "rev-vdW-DF2 single point on a slab, with a search for lower electronic states, 3 runs (84 to 99 atoms): 16 to 378 s each on 16 vCPUs (AMD EPYC).", "r²SCAN+rVV10 single point on a slab, with a search for lower electronic states, 2 runs (84 to 99 atoms): 105 to 220 s each on 16 vCPUs (AMD EPYC, Intel Xeon).", "optB88-vdW single point on a slab, with a search for lower electronic states, 2 runs (84 to 99 atoms): 30 to 72 s each on 16 vCPUs (AMD EPYC, Intel Xeon).", "RPBE single point on a slab, with a search for lower electronic states, 2 runs (84 to 99 atoms): 25 to 31 s each on 16 vCPUs (AMD EPYC).", "rev-vdW-DF2 force constants of an adsorbate by finite differences in the DFT code, 3 runs (99 atoms): 363 to 1,020 s each on 16 vCPUs (AMD EPYC, Intel Xeon)."]}